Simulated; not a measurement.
{"formula": "Ba3RhIn", "space_group": "C2/m", "property": "relaxed structure and formation energy", "method": {"name": "r²SCAN", "program": "dft", "known_error": "On alloys and other crystals with few anions or none in our tests, it missed measured formation enthalpies by 0.05 eV per atom and volumes by 1.5% on average. Its competing phases and elements may have used any of our builds. Put on one zero, their energies agreed within 0.13 meV per atom in nine of ten, but about one magnetic run in fifty ended in another state."}, "notes": ["A learned potential took the relaxation's first steps, and DFT finished it. No distortion of lower symmetry was looked for, except any that an order of spins or orbitals brings, so the crystal may be unstable against one.", "The hull is built from a list of measured and predicted phases of these elements, in the same method. Most of those were relaxed by a learned potential and then loosely by DFT, which in a few left the potential's cell as it was.", "In our tests the cohesive energies of 22 transition metals missed by 0.4 eV per atom on average, and a compound carries its elements' errors in proportion.", "The states at the Fermi level are averaged over about 0.1 eV.", "A label such as Ba1 counts that element's sites, in the structure's order.", "The formation energy is relative to bcc Ba, fcc Rh and tetragonal In.", "Our list of phases has no other structure of this formula, so none was compared."], "structure": {"cell": {"a": 13.895, "b": 6.202, "c": 9.622, "beta": 108.16}, "sites": [["Ba", "4i", 0.0885, 0, 0.2181], ["Ba", "4i", 0.175, 0, 0.6526], ["Ba", "4i", 0.3702, 0, 0.0979], ["Rh", "4i", 0.1399, 0, 0.9408], ["In", "4i", 0.4127, 0, 0.5477]], "relaxed_in": "r²SCAN", "before_relaxation": {"source": "a calculated one from the Alexandria database", "space_group": "C2/m", "cell": {"a": 13.803, "b": 6.263, "c": 9.863, "beta": 109.93}, "sites": [["Ba", "4i", 0.098, 0, 0.2253], ["Ba", "4i", 0.1701, 0, 0.6531], ["Ba", "4i", 0.3745, 0, 0.0959], ["Rh", "4i", 0.1364, 0, 0.9409], ["In", "4i", 0.4094, 0, 0.5461]]}}, "values": {"formation_energy_eV_per_atom": -0.338, "energy_above_hull_meV_per_atom": 39, "cohesive_energy_eV_per_atom": 3.13, "band_gap_eV": 0.0, "states_at_fermi_level_per_eV_per_atom": 0.49, "unenhanced_sommerfeld_coefficient_mJ_per_K2_per_mol_of_atoms": 1.16, "density_g_per_cm3": 5.31, "volume_Å3_per_atom": 39.39, "magnetic_order": "none", "dimensions_of_bonding": 3, "is_polar": false, "nearest_neighbours_Å": {"In–In": 2.85, "Ba–Rh": 2.96}, "neighbours": {"Ba1": "2 Rh at 2.97 and 3.06 Å (93° apart) and 2 In at 3.84 Å", "Ba2": "1 Rh at 2.96 Å and 3 In (2 at 3.65 and 1 at 3.74 Å)", "Ba3": "3 Rh (1 at 3.08 and 2 at 3.12 Å) and 1 In at 3.78 Å", "Rh": "6 Ba at 2.96 to 3.12 Å [octahedron, angles 84 to 95°]", "In": "1 In at 2.85 Å and 6 Ba at 3.65 to 3.84 Å"}, "shortest_distances_of_other_pairs_Å": {"Ba–Ba": 3.97}, "lowest_mixture_of_other_formulas": [{"formula": "Ba3Rh", "space_group": "C2/m", "share_of_atoms": 0.48, "formation_energy_eV_per_atom": -0.224, "structure_is_by_analogy": true}, {"formula": "BaIn", "space_group": "Cmcm", "share_of_atoms": 0.32, "formation_energy_eV_per_atom": -0.579, "structure_is_from": "the Materials Project"}, {"formula": "Ba2Rh2In", "space_group": "C2/c", "share_of_atoms": 0.2, "formation_energy_eV_per_atom": -0.418, "structure_is_from": "OQMD"}], "energy_above_that_mixture_meV_per_atom": 39}, "notes_on_the_results": {"notes": ["No moments survive from a start with parallel spins."]}, "run_times": {"relaxation_and_ground_state": ["The learned potential PET-MAD, first guess at the structure, which DFT may not use (10 atoms): 10 s on 4 vCPUs (Intel Xeon).", "r²SCAN single point, 2 runs (10 atoms): 15 s (108 k-points, light settings) and 27 s (30 k-points, spin-polarised) on 4 vCPUs (AMD EPYC).", "r²SCAN single point (10 atoms, 108 k-points, spin-polarised, light settings): 13 s on 16 vCPUs (AMD EPYC).", "r²SCAN relaxation, 2 runs (10 atoms): 14 s (240 k-points, 2 steps) and 23 s (100 k-points, 9 steps) on 16 vCPUs (AMD EPYC).", "r²SCAN single point with band energies (10 atoms, 120 k-points, bands at 164 k-points): 16 s on 16 vCPUs (AMD EPYC).", "Together these used 21 vCPU-minutes."]}}